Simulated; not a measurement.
{"formula": "C6H12N4O6", "space_group": "P2_1/c", "property": "electric field gradients and quadrupole couplings", "method": {"name": "r²SCAN+rVV10", "program": "dft", "known_error": "In our tests on 74 crystals, 83 quadrupole couplings of various elements lay typically 10% from the measured ones, and within 25% four times in five, though small ones can be far off."}, "notes": ["The gradients are for atoms at rest. Vzz is the tensor's principal value of largest size. A coupling is the size of eQVzz/h, for the isotope's tabulated quadrupole moment Q (Stone, IAEA, INDC(NDS)-0833, 2021). A site's number counts its element's sites in the structure's order.", "Our tests had no ²H, and no ¹⁴N in a molecule. Where water or a CH₃, NH₃ or NH₄ group turns, a measured coupling is an average, and can be far smaller.", "The remaining notes are on the crystal's structure and ground state.", "In a crystal of molecules, the gap in r²SCAN+rVV10 was typically 35 to 45% narrower than by G₀W₀ in our tests."], "structure": {"cell": {"a": 5.857, "b": 7.202, "c": 12.239, "beta": 97.91}, "sites": [["C", "4e", 0.0998, 0.028, 0.0279], ["C", "4e", 0.2624, 0.5474, 0.1296], ["C", "4e", 0.2643, 0.1401, 0.9746], ["H", "4e", 0.0513, 0.5711, 0.9085], ["H", "4e", 0.0784, 0.0991, 0.7304], ["H", "4e", 0.1471, -0.0078, 0.1141], ["H", "4e", 0.416, 0.5639, 0.2906], ["H", "4e", 0.4469, 0.7194, -0.0026], ["H", "4e", 0.4379, 0.1706, 0.3077], ["O", "4e", 0.2328, 0.1773, 0.8755], ["O", "4e", 0.2713, 0.6012, 0.0318], ["O", "4e", 0.4451, 0.1935, 0.0421], ["N", "4e", 0.0829, 0.0528, 0.6528], ["N", "4e", 0.4335, 0.587, 0.211]], "relaxed_in": "r²SCAN+rVV10", "starting_structure": "a measured one from the Crystallography Open Database"}, "values": {"sites": {"C1": {"Vzz_1e21_V_per_m2": 3.26, "asymmetry": 0.53}, "C2": {"Vzz_1e21_V_per_m2": 2.84, "asymmetry": 0.13}, "C3": {"Vzz_1e21_V_per_m2": 3.66, "asymmetry": 0.69}, "H1": {"Vzz_1e21_V_per_m2": 3.13, "asymmetry": 0.2, "isotope": "2H", "quadrupole_coupling_size_MHz": 0.216, "highest_NQR_line_MHz": 0.173}, "H2": {"Vzz_1e21_V_per_m2": 3.47, "asymmetry": 0.18, "isotope": "2H", "quadrupole_coupling_size_MHz": 0.24, "highest_NQR_line_MHz": 0.191}, "H3": {"Vzz_1e21_V_per_m2": 2.84, "asymmetry": 0.04, "isotope": "2H", "quadrupole_coupling_size_MHz": 0.197, "highest_NQR_line_MHz": 0.15}, "H4": {"Vzz_1e21_V_per_m2": 3.68, "asymmetry": 0.17, "isotope": "2H", "quadrupole_coupling_size_MHz": 0.255, "highest_NQR_line_MHz": 0.201}, "H5": {"Vzz_1e21_V_per_m2": 1.36, "asymmetry": 0.26, "isotope": "2H", "quadrupole_coupling_size_MHz": 0.094, "highest_NQR_line_MHz": 0.076}, "H6": {"Vzz_1e21_V_per_m2": 3.26, "asymmetry": 0.2, "isotope": "2H", "quadrupole_coupling_size_MHz": 0.225, "highest_NQR_line_MHz": 0.18}, "O1": {"Vzz_1e21_V_per_m2": -13.7, "asymmetry": 0.3, "isotope": "17O", "quadrupole_coupling_size_MHz": 8.46, "highest_NQR_line_MHz": 2.49}, "O2": {"Vzz_1e21_V_per_m2": 12.8, "asymmetry": 0.55, "isotope": "17O", "quadrupole_coupling_size_MHz": 7.91, "highest_NQR_line_MHz": 2.26}, "O3": {"Vzz_1e21_V_per_m2": 11.6, "asymmetry": 0.15, "isotope": "17O", "quadrupole_coupling_size_MHz": 7.2, "highest_NQR_line_MHz": 2.15}, "N1": {"Vzz_1e21_V_per_m2": -7.86, "asymmetry": 0.34, "Vzz_axis": "at 89° to the line to its nearest atom, an H", "isotope": "14N", "quadrupole_coupling_size_MHz": 3.88, "highest_NQR_line_MHz": 3.24}, "N2": {"Vzz_1e21_V_per_m2": -8.11, "asymmetry": 0.29, "Vzz_axis": "at 86° to the line to its nearest atom, an H", "isotope": "14N", "quadrupole_coupling_size_MHz": 4.01, "highest_NQR_line_MHz": 3.3}}}, "ground_state": {"method": "r²SCAN+rVV10", "program": "dft", "energy_above_hull_meV_per_atom": 96, "magnetic_order": "none"}, "notes_on_the_results": {"notes": ["By Löwdin's projections, N1's p orbital along the axis of Vzz holds 1.69 electrons, and the two across it 1.29 each on average; N2's p orbital along the axis of Vzz holds 1.70 electrons, and the two across it 1.29 each on average. These counts move charge from anions to cations, so they compare only between sites with like neighbours, and to about 0.03 electron. In our tests such counts followed large changes of a gradient, but not always those of about 10%.", "The remaining notes are on the crystal's structure and ground state.", "Its volume ends 7% smaller and its cell's b ends 9% shorter than in the measured structure from which it began. The calculation leaves out thermal and zero-point expansion."]}, "run_times": {"this_property": ["r²SCAN+rVV10 single point with electric field gradients (56 atoms, 90 k-points): 11 s on 16 vCPUs (AMD EPYC).", "r²SCAN+rVV10 single point (56 atoms, 90 k-points): 17 s on 16 vCPUs (AMD EPYC).", "Together these used 7.5 vCPU-minutes."]}}